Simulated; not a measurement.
{"formula": "Bi2NiRuO6", "space_group": "P2_1/c", "property": "relaxed structure and formation energy", "method": {"name": "r²SCAN+U (U = 2.4 eV on Ni)", "program": "dft", "known_error": "On oxides and halides with a U in our tests, it missed measured formation enthalpies by 0.03 eV per atom and volumes by 1% on average. Its competing phases and elements may have used any of our builds. Put on one zero, their energies agreed within 0.13 meV per atom in nine of ten, but about one magnetic run in fifty ended in another state."}, "notes": ["A learned potential took the relaxation's first steps, and DFT finished it. No distortion of lower symmetry was looked for, except any that an order of spins or orbitals brings, so the crystal may be unstable against one.", "The values with spin–orbit coupling rest on a further run, with no atom moved and the spins started along c. All the others leave it out. In our tests on four compounds of Pb, formation energies lay 0.12 eV per atom below measured enthalpies on average without the coupling, and 0.03 below with it.", "The hull is built from a list of measured and predicted phases of these elements, in the same method. Most of those were relaxed by a learned potential and then loosely by DFT, which in a few left the potential's cell as it was.", "The energies of the metals with a U, and of O₂, F₂ and Cl₂, each have a shift that is fitted to measured formation enthalpies.", "A label such as O1 counts that element's sites, in the structure's order.", "Our list of phases has no other structure of this formula, so none was compared.", "Its gap is called direct or indirect in the zone of the magnetic cell, which is twice as large as the crystal's primitive cell and folds its bands.", "The magnetic orders were compared without spin–orbit coupling, which is strong on Ru, and can change which is lowest.", "r²SCAN+U can choose the wrong magnetic order, or give one to a crystal that really has none."], "caution": "Some of these results are doubtful; see the notes after them.", "structure": {"cell": {"a": 5.454, "b": 5.725, "c": 9.469, "beta": 123.71}, "sites": [["Bi", "4e", 0.2327, 0.0653, 0.7313], ["Ni", "2a", 0, 0, 0], ["Ru", "2d", 0.5, 0, 0.5], ["O", "4e", 0.1529, 0.0342, 0.2532], ["O", "4e", 0.1988, 0.6797, 0.0233], ["O", "4e", 0.3634, 0.22, 0.0538]], "relaxed_in": "r²SCAN+U (U = 2.4 eV on Ni)", "before_relaxation": {"source": "a calculated one from the Alexandria database", "space_group": "P2_1/c", "cell": {"a": 5.509, "b": 5.792, "c": 9.544, "beta": 124.21}, "sites": [["Bi", "4e", 0.24, 0.0649, 0.7342], ["Ni", "2a", 0, 0, 0], ["Ru", "2d", 0.5, 0, 0.5], ["O", "4e", 0.1497, 0.0347, 0.2533], ["O", "4e", 0.2058, 0.6806, 0.0282], ["O", "4e", 0.3668, 0.216, 0.0562]]}}, "values": {"formation_energy_eV_per_atom": -1.283, "energy_above_hull_meV_per_atom": 37, "band_gap_eV": 0.73, "gap_is_direct": false, "least_direct_gap_eV": 0.76, "density_g_per_cm3": 9.1, "volume_Å3_per_atom": 12.3, "magnetic_order": "antiferromagnetic", "kind_of_order_is_decided_in_this_method": true, "net_moment_μB_per_formula_unit": 0.0, "formation_energy_with_spin_orbit_eV_per_atom": -1.19, "band_gap_with_spin_orbit_eV": 0.71, "dimensions_of_bonding": 3, "is_polar": false, "nearest_neighbours_Å": {"Ru–O": 1.95, "Ni–O": 2.06, "Bi–O": 2.26}, "neighbours": {"Bi": "8 O at 2.26 to 3.02 Å [1 more O at 3.32 Å]", "Ni": "6 O (2 at 2.06, 2 at 2.08 and 2 at 2.16 Å) [NiO₆ octahedron, angles 82 to 98°]", "Ru": "6 O (2 at 1.95, 2 at 2.04 and 2 at 2.05 Å) [RuO₆ octahedron, angles 83 to 97°]", "O1": "1 Ru at 2.04 Å, 1 Ni at 2.06 Å and 2 Bi at 2.26 and 2.36 Å", "O2": "1 Ru at 2.05 Å, 1 Ni at 2.08 Å (Ru–O–Ni 146°) and 3 Bi (2 at 2.34 and 1 at 3.02 Å)", "O3": "1 Ru at 1.95 Å, 1 Ni at 2.16 Å (Ru–O–Ni 148°) and 3 Bi (1 at 2.48, 1 at 2.59 and 1 at 2.86 Å)"}, "shortest_distances_of_other_pairs_Å": {"Bi–Ni": 3.08, "Bi–Ru": 3.26, "Bi–Bi": 3.72, "Ni–Ru": 3.94}, "lowest_mixture_of_other_formulas": [{"formula": "Bi2O3", "space_group": "P2_1/c", "share_of_atoms": 0.5, "formation_energy_eV_per_atom": -1.373, "structure_is_from": "the Materials Project"}, {"formula": "RuO2", "space_group": "P4_2/mnm", "share_of_atoms": 0.3, "formation_energy_eV_per_atom": -1.292, "structure_is_from": "the Materials Project"}, {"formula": "NiO", "space_group": "Fm-3m", "share_of_atoms": 0.2, "formation_energy_eV_per_atom": -1.234, "structure_is_from": "the Materials Project"}], "energy_above_that_mixture_meV_per_atom": 37}, "notes_on_the_results": {"notes": ["Through its 8 O, Bi shares faces with 1 Ni and 1 Ru, edges with 4 Bi, 2 Ni and 2 Ru, and corners with 6 Bi, 1 Ni and 1 Ru. Through its 6 O, Ni shares faces with 2 Bi, edges with 4 Bi, and corners with 2 Bi and 6 Ru. Through its 6 O, Ru shares faces with 2 Bi, edges with 4 Bi, and corners with 2 Bi and 6 Ni.", "The formation energy is relative to rhombohedral Bi, Ni's fitted energy, hcp Ru and O₂'s fitted energy.", "Occupations of the d shells' natural orbitals, out of 1 for each spin, with U = 2.4 eV on Ni: Ni, majority 1.00 × 3, 0.99 × 2 and minority 1.00 × 2, 0.99, 0.15, 0.14.", "Spin–orbit coupling changes the gap by at most a third, and on average narrows the direct gaps by under a third of the least one, so the bands are taken not to be inverted by it. Its band edges weren't searched for again with spin–orbit coupling, so its gap with that may be too wide.", "The crystal has moments on Ru, which has no U, and in our tests on such compounds the gap in r²SCAN+U was typically a third of HSE06's."]}, "run_times": {"relaxation_and_ground_state": ["The learned potential PET-OMat, first guess at the structure, which DFT may not use (20 atoms): 8 s on 4 vCPUs (Intel Xeon).", "r²SCAN+U single point, 3 runs (20 atoms): from 18 s (72 k-points, light settings) to 30 s (36 k-points, spin-polarised) on 4 vCPUs (Intel Xeon), summing to 77 s.", "r²SCAN+U single point, 31 runs (spin-polarised): from 14 s (20 atoms, 72 k-points, light settings) to 2.1 min (40 atoms, 80 k-points) on 16 vCPUs, summing to 18 min.", "r²SCAN+U search for the lowest filling of the orbitals (20 atoms, 12 k-points, spin-polarised, light settings): 93 s on 4 vCPUs (Intel Xeon).", "r²SCAN+U relaxation, 6 runs (spin-polarised): from 28 s (20 atoms, 72 k-points, 9 steps) to 94 s (40 atoms, 45 k-points, 7 steps) on 16 vCPUs (Intel Xeon), summing to 6.5 min.", "r²SCAN+U single point with band energies, 3 runs (40 atoms, spin-polarised): from 55 s (30 k-points, bands at 15 k-points) to 3.6 min (80 k-points, bands at 109 k-points) on 16 vCPUs (Intel Xeon), summing to 6.9 min.", "r²SCAN+U+SOC single point with band energies (40 atoms, 30 k-points, bands at 15 k-points): 2.6 min on 16 vCPUs (Intel Xeon).", "Together these used 9.3 vCPU-hours."]}}